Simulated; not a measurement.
{"material": "amorphous Sb₄₇Te₅₃", "nominal_atomic_percent": {"Sb": 47.0, "Te": 53.0}, "how_its_cells_were_made": "A learned potential (a NEP) cooled 6 melts of about 100 atoms (starting temperature 1200 K) at 2.1 to 6.3 K/ps, under 0.3 GPa, and another, PET-MAD, annealed them. VASP, in r²SCAN+rVV10 without spin, then relaxed each glass's atoms and volume at 0 K. The melts were cooled under a load, which was chosen to bring six trial glasses near their measured densities. So fast a quench leaves more disorder than a real glass has, and the composition may really crystallise or unmix.", "cell": "Number 3 of 6. One cell's values scatter about the glass's.", "atoms_in_the_cell": {"Sb": 46, "Te": 52}, "structure": {"method": "A learned potential's quench, last relaxed in r²SCAN+rVV10 by our DFT code.", "cubic_cell_side_angstrom": 15.06, "positions_angstrom": {"Sb": [[0.47, 3.88, 11.86], [11.42, 7.47, 6.95], [0.51, 14.15, 15.0], [6.76, 10.22, 11.17], [2.45, 6.74, 2.71], [12.25, 9.59, 0.1], [0.29, 8.92, 13.05], [5.75, 14.71, 2.37], [0.91, 14.16, 12.14], [7.72, 9.6, 13.94], [8.12, 8.16, 2.66], [14.8, 7.19, 9.07], [11.94, 13.1, 2.06], [6.74, 3.44, 5.14], [2.93, 14.16, 2.94], [12.32, 10.42, 4.88], [7.91, 13.04, 8.16], [3.45, 12.13, 8.5], [12.96, 9.48, 9.15], [1.65, 1.49, 8.8], [6.89, 1.81, 14.57], [14.82, 14.16, 6.07], [4.45, 9.83, 5.19], [2.43, 1.1, 0.9], [11.76, 2.28, 2.71], [6.64, 5.91, 0.51], [12.15, 14.95, 7.13], [5.95, 5.47, 8.73], [0.81, 8.02, 6.34], [8.8, 4.97, 9.33], [4.47, 5.06, 11.22], [4.36, 11.63, 14.72], [13.35, 0.35, 11.76], [10.21, 7.23, 11.89], [4.49, 8.03, 11.5], [10.25, 11.37, 7.79], [11.32, 2.97, 14.45], [8.32, 0.94, 5.44], [10.15, 5.98, 2.83], [14.02, 4.52, 5.21], [14.11, 5.48, 0.03], [3.54, 0.73, 5.26], [7.04, 7.73, 6.58], [9.61, 1.19, 11.29], [5.69, 14.17, 11.47], [7.53, 12.42, 2.24]], "Te": [[14.11, 11.44, 2.99], [8.29, 12.84, 11.0], [7.54, 6.5, 12.88], [13.93, 1.99, 9.46], [7.75, 12.48, 14.48], [0.8, 13.78, 8.69], [4.87, 3.89, 14.77], [8.81, 8.61, 9.76], [1.94, 9.04, 10.75], [4.74, 14.68, 8.85], [8.33, 4.02, 1.71], [10.03, 0.53, 14.31], [12.61, 5.41, 8.4], [6.16, 14.18, 5.2], [12.95, 7.25, 4.54], [8.66, 9.57, 5.1], [0.66, 1.8, 5.85], [1.54, 11.48, 0.12], [5.3, 3.02, 7.56], [7.08, 2.37, 11.81], [2.91, 12.26, 5.7], [13.97, 10.87, 11.5], [4.03, 11.92, 11.74], [3.35, 8.53, 7.57], [13.61, 0.16, 2.9], [11.74, 13.24, 9.37], [9.21, 0.55, 2.82], [11.47, 2.95, 5.39], [10.47, 9.88, 12.92], [2.3, 1.57, 11.79], [6.14, 10.89, 8.01], [2.17, 9.4, 3.56], [13.57, 6.77, 12.32], [12.58, 12.53, 14.41], [4.49, 2.76, 3.55], [5.55, 10.45, 2.22], [4.5, 8.67, 14.26], [14.53, 3.67, 2.57], [14.31, 10.83, 7.06], [1.76, 5.2, 14.01], [2.15, 4.86, 9.62], [15.02, 7.63, 1.62], [10.43, 10.14, 2.19], [11.16, 6.66, 0.29], [5.83, 6.82, 4.18], [14.0, 1.94, 14.0], [9.27, 2.34, 8.59], [10.78, 12.95, 5.41], [11.12, 3.56, 11.68], [4.55, 15.01, 14.51], [1.95, 5.54, 5.25], [9.08, 5.68, 6.5]]}}, "density": {"method": "The volume that VASP's r²SCAN+rVV10 gave after the learned potential's quench.", "known_error": "It was about 4% under the measured density in 32 chalcogenide glasses and films.", "g_per_cm3": 5.95}, "thermal_conductivity": {"method": "Calculated by the harmonic theory of Allen and Feldman, in r²SCAN+rVV10 without spin, by our plane-wave PAW DFT code. That relaxed the cell's atoms again at its volume, to 0.003 eV/Å, and found its force constants by perturbation theory, at 300 eV and Γ. They were interpolated to 4×4×4 wavevectors. The long-ranged forces of the Born charges are left out in this cell, and the levels there are smeared by 0.05 eV. A mode's diffusivity sums its couplings to the others by the heat flux, and we gave that sum's delta function a Gaussian's standard deviation of 0.26 meV, which is four spacings of the lower half of the modes. The modes have Bose–Einstein statistics, and the structure is frozen at every temperature. Anharmonicity, the long free paths of sound waves, any electrons' heat and a film's interfaces are left out.", "known_error": "It usually reads low, and it failed its check on changes. For about 35 chalcogenide glasses and films at room temperature, it gave a median of about 0.75 of the measured value, and 0.6 to 1.15 for eight in ten. Most bulk selenides read about 0.7, as did Ge₂Sb₂Te₅, the best-measured film, while one laboratory's films and two Te-rich glasses mostly read high. It followed the changes among bulk Ge–Ga–Se glasses, but among like tellurides it did worse than assuming none. Other temperatures are unchecked, and many such glasses soften or crystallise below 600 K.", "at_300_k_w_per_m_k": 0.156, "along_x_y_and_z_at_300_k_w_per_m_k": [0.148, 0.151, 0.168], "by_temperature_w_per_m_k": {"100 K": 0.146, "150 K": 0.152, "200 K": 0.154, "250 K": 0.155, "300 K": 0.156, "400 K": 0.156, "500 K": 0.157, "600 K": 0.157}, "notes_on_the_results": {"cautions": ["Its response to a field was very uneven, or off by over 10% by the program's estimate, so it was run again without the field."]}}, "notes_on_the_results": {"remarks": ["6 of the 6 melts showed Bragg peaks at first, and ended amorphous only when cooled again, faster."]}, "run_times": ["r²SCAN+rVV10 relaxation, perturbation theory with a field and Allen–Feldman sums in our DFT code (98 atoms): 2,905 s on 16 vCPUs (AMD EPYC).", "r²SCAN+rVV10 relaxation, perturbation theory and Allen–Feldman sums in our DFT code (98 atoms): 2,539 s on 16 vCPUs (AMD EPYC)."]}